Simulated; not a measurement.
{"formula": "K2LiCdBr5", "space_group": "Cmc2_1", "property": "Bader charges", "method": {"name": "r²SCAN+rVV10, with Bader's analysis of the density", "program": "our DFT code", "known_error": "In our tests on over 100 crystals, our DFT code's and VASP's mean charges of an element differed by 0.01 e in the median, and by about 0.3 e at most, in perchlorates, where our DFT code's match a calculation with all the electrons."}, "notes": ["Sites are numbered by element in the order of the structure's list, and are given only where an element's atoms differ by 0.05 e or more.", "A Bader charge is not an oxidation state: in a salt it's usually smaller, and in an alloy it also counts how the atoms share the space.", "Our own script averages the atoms' charges, and gives any maximum of the density on a bond between two like atoms of a non-metal or metalloid to those atoms.", "The remaining notes are on the crystal's structure and ground state.", "The gap of a halide in r²SCAN+rVV10 is typically 25 to 35% too narrow, by our tests."], "values": {"mean_charges_e": {"K": 0.85, "Li": 0.89, "Cd": 1.09, "Br": -0.73}, "charges_of_unlike_sites_e": {"Br1": -0.76, "Br2": -0.67, "Br3": -0.7, "Br4": -0.7, "Br5": -0.84}, "mean_basin_volumes_Å3": {"K": 21.3, "Li": 3.8, "Cd": 17.4, "Br": 39.7}}, "structure": {"cell": {"a": 4.238, "b": 18.524, "c": 13.367}, "sites": [["K", "4a", 0, 0.1068, 0], ["K", "4a", 0, 0.1284, 0.3716], ["Li", "4a", 0, 0.4412, 0.2432], ["Cd", "4a", 0, 0.2092, 0.6616], ["Br", "4a", 0, 0.0607, 0.6429], ["Br", "4a", 0, 0.2842, 0.0214], ["Br", "4a", 0, 0.3062, 0.3052], ["Br", "4a", 0, 0.3534, 0.6812], ["Br", "4a", 0, 0.5018, 0.4036]], "relaxed_in": "r²SCAN+rVV10", "starting_structure": "a calculated one from the Alexandria database"}, "ground_state": {"method": "r²SCAN+rVV10", "program": "our DFT code", "energy_above_hull_meV_per_atom": 9, "magnetic_order": "none"}, "run_times": {"this_property": ["Our DFT code, r²SCAN+rVV10 single point with Bader charges (18 atoms, 80 k-points): 18 s on 16 vCPUs (Intel Xeon)."]}}